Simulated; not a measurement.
{"formula": "HgSe", "space_group": "F-43m", "property": "the optical frequencies, with the atoms that move in each", "method": {"name": "lattice dynamics at Γ, starting from the crystal as relaxed in rVV10", "program": "VASP 6.6.1", "run_in": "rVV10", "as_run": ["VASP calculated the vibrations at Γ from displacements in rVV10, for the relaxed crystal."], "in_general": "The harmonic frequencies at the zone centre of the primitive cell are calculated in the ground state's own method and magnetic order, for a metal or an insulator. They leave out the longitudinal shift, anharmonicity and the rest of the zone, so they can't show that a crystal is stable. Against 15 or more crystals' measurements, r²SCAN's and HSE06's highest frequency was typically 2 or 3% off, more if soft. Our DFT code gives the force constants, or VASP the forces on displaced atoms, from which our own scripts take them. The scripts impose the crystal's symmetry and the acoustic sum rule, and find the modes."}, "notes": ["VASP calculated the vibrations at Γ from displacements in rVV10, for the relaxed crystal."], "structure": {"cell": {"a": 6.292}, "sites": [["Hg", "4a", 0, 0, 0], ["Se", "4c", 0.25, 0.25, 0.25]], "relaxed_in": "rVV10", "starting_structure": "a measured one from the Crystallography Open Database"}, "values": {"lowest_optical_vibration_at_Γ_in_cm⁻¹": 114, "highest_vibration_at_Γ_without_the_longitudinal_shift_in_cm⁻¹": 114}, "notes_on_the_results": {"notes": ["Optical vibrations at Γ in cm⁻¹: 114 (×3). Its kinetic energy is 72% Se and 28% Hg.", "Each element's frequency in cm⁻¹, if one of its atoms moved in every primitive cell, all in step, with the other atoms held, as a root mean square over sites and directions: Hg 61 and Se 97. The root mean square of all the frequencies at Γ, with the three acoustic ones as zero, is 81 cm⁻¹."]}, "run_times": {"this_calculation": ["VASP, rVV10 forces in one displaced cell for Γ phonons, 2 runs (2 atoms, 15×15×15 k-mesh): 2.6 to 2.9 min each on 16 vCPUs (AMD EPYC)."]}}